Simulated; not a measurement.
{"material": "amorphous BLaO₃ on GaSb", "family": "amorphous insulators on silicon, germanium and other cubic channels", "design": {"channel": "GaSb", "host": "La", "guest": "B", "share": 0.5, "nitrogen": 0}, "what": "band alignment of amorphous BLaO₃ and GaSb(001), as the mean of 10 stacks", "method": "A stack is periodic, with two abrupt interfaces on GaSb(001), and has no native oxide, interlayer, hydrogen or fixed charge. Both of the channel's faces end in Ga. The insulator has just enough extra anions to take the electrons of the faces' cut bonds. The insulator was melted and quenched between the faces by the learned potential PET-MAD, with every mass set to 25 u, under restraints that keep the channel whole, its back bonds free of anions, the anions apart and the film unpolarised. Then r²SCAN relaxed it for up to about eight steps at one k-point, with the channel's inner planes held, and lined up the two sides by the potentials at their atoms. The insulator's edges are medians over 6 cells of the glass alone, which PET-MAD quenched and r²SCAN relaxed. They are from PBE0 with 1/ε∞ of exact exchange, in one snapshot of PET-MAD's zero-point and 300 K vibrations. The channel's edges are HSE06's at r²SCAN's lattice, with the valence edge raised as spin–orbit coupling raises r²SCAN's. The code is our DFT code, but for the channel's lattice and spin–orbit shift and the glass's ε∞, which are VASP's. The optical permittivity is from r²SCAN in VASP.", "check_against_measurements": {"summary": "This method failed its check, against internal photoemission from one group on 12 channels and photoemission from seven groups on silicon. Between channels, a change in the insulator's conduction edge over the channel's valence edge was 0.68 eV off (root mean square), where 0.5 was allowed and predicting no change gives 0.70. A change of insulator was 0.69 eV off for electrons, against 0.64, and 0.87 for holes, against 0.92. Without silica, both were about twice as far off as predicting no change. Against internal photoemission, the conduction edges of insulators other than silica lay 0.5 eV too low on silicon, on average, and 0.5 eV too high on germanium. Barriers for holes were 0.7 eV too high on average, and Al₂O₃'s and HfO₂'s on silicon 0.9 to 2.3 eV too high. Nine of the alloy channels weren't compared, SiGe among them. The channel's gap, which the barrier for electrons subtracts, is unchecked, as are the density, the permittivity and the bonds.", "properties": {}}, "caveats": ["The potential feels no long-range field, and it sets where the ions near the interface end up, and so the interface's dipole. Melting eight pairs again in r²SCAN moved their mean barriers by up to 0.7 eV, and the standard errors leave that out.", "A stack has a gap if r²SCAN gives it over 0.3 eV at its one k-point. The others are averaged in, and the mean is unsound if they are the majority.", "By our own rule, a cell is partly crystallised if its cations' strongest Bragg peak is over half a perfect crystal's. Glassy ones have 0.15 to 0.4 of it, and some lie between.", "The hybrid's gaps of these glasses can miss those of real films by about 2 eV either way. Silica's is 9.9 eV against a measured 8.9 (Afanas'ev and Stesmans, 2000)."], "percent_of_stacks_with_a_gap": 90.0, "channel_gap_ev": 0.516, "values": {"electron_barrier_ev": 3.051, "hole_barrier_ev": 3.205, "insulator_gap_ev": 6.772, "density_g_cm3": 4.724, "optical_permittivity": 3.303}, "standard_errors_of_sampling": {"electron_barrier_ev": 0.111, "hole_barrier_ev": 0.088, "insulator_gap_ev": 0.051, "density_g_cm3": 0.072, "optical_permittivity": 0.046}, "standard_deviation_between_stacks_ev": 0.248, "with_the_glass_edges_from": {"r2scan": {"electron_barrier_ev": 2.293, "hole_barrier_ev": 1.921}, "hse06": {"electron_barrier_ev": 2.666, "hole_barrier_ev": 2.655}, "dielectric_dependent_pbe0_at_rest": {"electron_barrier_ev": 3.193, "hole_barrier_ev": 3.349}}, "partly_crystallised_but_counted_with_the_rest": {"stacks": "0 of 10", "cells_of_the_glass": "0 of 6"}, "definitions": "The barrier for holes is the channel's valence edge less the insulator's, and that for electrons is the insulator's conduction edge less the channel's. By our own rule, the glass's valence edge passes over one filled level for every 20 anions, which in oxides usually puts it 0.2 to 0.7 eV under the highest, and with nitrogen can put it further. Its conduction edge passes over up to as many empty levels that are spread over fewer than ten atoms.", "run_times": ["r²SCAN and HSE06 on the channel's crystal in our DFT code (8 atoms): 64 s on 16 vCPUs (AMD EPYC).", "melt, quench and vibrations of the glass with PET-MAD, 6 runs (105 atoms): 2,543 to 3,599 s each on 4 vCPUs (AMD EPYC).", "r²SCAN relaxation of the glass in our DFT code, 6 runs (105 atoms): 509 to 1,582 s each on 16 vCPUs (AMD EPYC, Intel Xeon).", "levels of the glass in our DFT code, once with HSE06 and twice with dielectric-dependent PBE0, 6 runs (105 atoms): 310 to 677 s each on 16 vCPUs (AMD EPYC, Intel Xeon).", "melt and quench of the insulator on the channel with PET-MAD, 10 runs (260 atoms): 975 to 1,771 s each on 16 vCPUs (AMD EPYC).", "r²SCAN relaxation of the stack in our DFT code, 10 runs (260 atoms): 369 to 1,044 s each on 16 vCPUs (AMD EPYC, Intel Xeon)."]}